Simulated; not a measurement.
{"formula": "Mg6MnVO8", "space_group": "P4/mmm", "property": "refractive index and optical absorption", "method": {"name": "r²SCAN+U by independent particles, moved to HSE06's gap, without excitons, local fields, phonons or spin–orbit coupling", "program": "dft", "known_error": "We have no test on magnets, and in our tests on 54 other crystals with direct gaps over 1.2 eV, it missed the refractive index measured below the gap by 3% on average."}, "notes": ["In a magnet one shift for all transitions is crude, and those within an ion's own shell, which colour many such crystals, are missing. Its magnetic order, with its orbitals, has less symmetry than the given structure, and so adds to any difference between polarisations. Domains, or warmth, would average that part out.", "The onsets share the error of HSE06's gap. In our tests on 44 magnetic insulators of 3d metals, HSE06 missed the measured gap, mostly an edge of absorption, by 0.7 eV on average, and was usually too wide.", "The remaining notes are on the crystal's structure and ground state.", "In our tests on oxides, the gap in r²SCAN with a U missed measured ones by 0.5 eV on average, and was about as often too wide as too narrow.", "r²SCAN+U can choose the wrong magnetic order, or give one to a crystal that really has none."], "caution": "Some of these results are doubtful; see the notes after them.", "structure": {"cell": {"a": 4.258, "c": 8.52}, "sites": [["Mg", "1a", 0, 0, 0], ["Mg", "1c", 0.5, 0.5, 0], ["Mg", "4i", 0, 0.5, 0.2468], ["Mn", "1b", 0, 0, 0.5], ["V", "1d", 0.5, 0.5, 0.5], ["O", "2e", 0, 0.5, 0.5], ["O", "2f", 0, 0.5, 0], ["O", "2g", 0, 0, 0.242], ["O", "2h", 0.5, 0.5, 0.2456]], "relaxed_in": "r²SCAN+U (U = 1.7 eV on Mn and 1 eV on V)", "starting_structure": "a calculated one from the Materials Project"}, "values": {"refractive_index_at_long_wavelengths": 1.83, "electronic_permittivity": 3.35, "refractive_index_at_589_nm": 1.86, "refractive_index_at_589_nm_by_polarisation": {"across c": 1.88, "along c": 1.82}, "birefringence_at_long_wavelengths": 0.062, "birefringence_at_589_nm": 0.082, "abbe_number": 34, "onset_of_direct_absorption_at_1_per_μm_eV": 3.63, "onset_above_band_gap_eV": 0.81, "onset_of_direct_absorption_at_10_per_μm_eV": 4.35, "direct_absorption_at_589_nm_per_μm": 0, "efficiency_of_an_ideal_solar_cell_0.5_μm_thick_by_direct_absorption_percent": 0.6}, "ground_state": {"method": "r²SCAN+U", "program": "dft", "energy_above_hull_meV_per_atom": 36, "magnetic_order": "antiferromagnetic", "kind_of_order_is_decided_in_this_method": false}, "notes_on_the_results": {"notes": ["Every transition is moved up by 0.70 eV, which makes the least direct gap 3.12 eV, as in HSE06. The band gap in HSE06 is 2.82 eV, and without phonons nothing is absorbed between the two. The calculated cell, of 32 atoms, is nearly 16 copies of a smaller one, whose bands it folds together, so the least direct gap here may be an indirect gap of that smaller cell.", "The transition across r²SCAN+U's least direct gap is forbidden or nearly so: its Kane energy 2|p|²/m is under 0.01 eV. The first transition at that point whose mean Kane energy is 1 eV or more lies 2.97 eV higher.", "Direct absorption that is under 1 per μm, but can still matter in a thick piece, begins at the least direct gap of 3.12 eV.", "Some polarisation reaches 1 per μm at 3.62 eV, and at 5.09 eV all of them do, a spread of 1.47 eV. By axis, it is first reached at 3.63 eV across c and 5.09 eV along c.", "Up to 10 eV, the mean ε₂, smoothed by 0.1 eV, has peaks of 0.83 at 4.4 eV, 0.78 at 5.4 eV and 2.0 at 7.1 eV.", "Sunlight (AM1.5G) offers 3.0 mA/cm² above the band gap of 2.82 eV, of which a film 500 nm thick on a mirror, with no reflection at its front, absorbs 0.3 by direct transitions. With only the radiative loss of a perfect absorber with that gap, a film's efficiency would be 0.6%.", "The order of its spins splits polarisations that the given structure makes alike, so the spread of the onsets is unsure, and the birefringence may owe something to that order.", "The remaining notes are on the crystal's structure and ground state.", "The lowest calculated mixture of competing phases rests on the fitted energy of Mn, with which that metal's compounds are usually off by 0.1 eV for each of its atoms, and seldom by over 0.3. Alloys and other metal-rich compounds of Mn are left out in r²SCAN+U, and one of them might lower the mixture.", "The magnetic order is undecided, since the lowest states are too close to rank with confidence.", "In rougher runs, whose k-points may differ, another magnetic order lies only 1.1 meV per Mn or V atom above the one that is given, and has a gap in r²SCAN+U that is about 0.4 eV narrower.", "In its magnetic order, a distortion strains the crystal by up to 0.4%, which is averaged out in the structure that is given."]}, "run_times": {"this_property": ["HSE06 single point with band energies (32 atoms, 24 k-points, bands at 4 k-points, spin-polarised): 42 s on 16 vCPUs (AMD EPYC).", "r²SCAN+U single point with independent-particle optics (32 atoms, 180 k-points, 233 bands, k·p interpolation between the k-points, spin-polarised): 1.9 min on 16 vCPUs (AMD EPYC).", "r²SCAN+U single point with independent-particle optics (32 atoms, 180 k-points, 1 k-point for the optics, 62 empty bands, spin-polarised): 69 s on 16 vCPUs (AMD EPYC).", "Together these used 61 vCPU-minutes."]}}